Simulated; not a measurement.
{"formula": "SrBiFeO4", "space_group": "P2_1/m", "property": "magnetic ordering temperature, exchange couplings and magnons", "method": {"name": "r²SCAN+U (U = 2.5 eV on Fe) fit to collinear orders' energies, with a classical Monte Carlo", "program": "The DFT code and UppASD 6.0.2", "known_error": "On oxides and fluorides with a U it was mostly too low, and came within a quarter of the measured ordering temperature for 7 of 9 in our first test but only 1 of 11 in a second, where it gave 0.1 to 2 times the measured one, and it was far too high for a ferromagnetic iodide."}, "notes": ["These values belong to the calculated collinear order, which may well not be the real one, and another order would have others.", "The couplings are from the energies of collinear orders, with the relaxed crystal held. 21 runs were made, in cells of up to 28 atoms. The k-meshes have 20 to 40 points.", "The model leaves out anisotropy, which can hold a collinear order against a small gain.", "The Curie–Weiss temperature is much rougher than an ordering temperature, and can have the wrong sign where couplings compete.", "A coupling's neighbours are the number of such pairs that an atom of its first site has, on average.", "With the same couplings, quantum spins S would have mean-field and Curie–Weiss temperatures (S + 1)/S times as large as these classical ones.", "With a U the couplings and magnons may still be too strong. Classical spins order too low, which can hide that in the temperature.", "The values leave out spin–orbit coupling.", "The remaining notes are on the crystal's structure and ground state.", "In our tests on oxides, the gap in r²SCAN with a U missed measured ones by 0.5 eV on average, and was about as often too wide as too narrow.", "With spin–orbit coupling a gap in r²SCAN+U is usually too narrow, so it needn't be nearer the real one than the gap without.", "r²SCAN+U can choose the wrong magnetic order, or give one to a crystal that really has none."], "caution": "Some of these results are doubtful; see the notes after them.", "values": {"neel_temperature_K": null, "mean_field_temperature_K": null, "curie_weiss_temperature_K": -27, "model_keeps_the_order": false, "magnon_bandwidth_meV": null, "mean_spins_with_what_they_induce_μB": {"Fe": 5.0}, "chief_couplings": [{"pair": "Fe–Fe", "distance_Å": 4.24, "neighbours": 2, "spins": "opposed", "J_meV": -2.2}, {"pair": "Fe–Fe", "distance_Å": 5.13, "neighbours": 2, "spins": "parallel", "J_meV": 0.51}, {"pair": "Fe–Fe", "distance_Å": 5.89, "neighbours": 2, "spins": "parallel", "J_meV": -1.13}, {"pair": "Fe–Fe", "distance_Å": 6.15, "neighbours": 2, "spins": "opposed", "J_meV": -0.09}, {"pair": "Fe–Fe", "distance_Å": 6.2, "neighbours": 2, "spins": "parallel", "J_meV": -0.08}, {"pair": "Fe–Fe", "distance_Å": 6.56, "neighbours": 2, "spins": "opposed", "J_meV": -0.47}, {"pair": "Fe–Fe", "distance_Å": 7.2, "neighbours": 2, "spins": "parallel", "J_meV": -0.05}, {"pair": "Fe–Fe", "distance_Å": 7.25, "neighbours": 2, "spins": "opposed", "J_meV": 0.03}, {"pair": "Fe–Fe", "distance_Å": 8.52, "neighbours": 4, "spins": "opposed", "J_meV": -0.01}]}, "structure": {"cell": {"a": 6.15, "b": 5.893, "c": 7.201, "beta": 114.79}, "sites": [["Sr", "2e", 0.2186, 0.25, 0.4676], ["Bi", "2e", 0.3284, 0.25, 0.0424], ["Fe", "2e", 0.784, 0.25, 0.7933], ["O", "2e", -0.016, 0.25, 0.6635], ["O", "2e", 0.0016, 0.25, 0.0739], ["O", "4f", 0.4361, 0.504, 0.2728]], "relaxed_in": "r²SCAN+U (U = 2.5 eV on Fe)", "starting_structure": "a calculated one from the Alexandria database"}, "ground_state": {"method": "r²SCAN+U", "program": "dft", "energy_above_hull_meV_per_atom": 107, "magnetic_order": "antiferromagnetic"}, "notes_on_the_results": {"notes": ["They are fitted to E = −Σ J e·e over pairs of unit vectors, so a positive J favours parallel spins. There are 9 couplings, out to 8.5 Å, which take in those of longer bonds. The fit misses the energies by 0.01 meV per spin, where those energies span 6.2 meV per spin.", "All of one atom's couplings add up to: Fe +3.98 meV. In such a sum each counts as positive where it favours this order. In the model, parallel spins lie 5.5 meV per spin above this order, with the structure held.", "Cooled in UppASD, the model ends in a spiral or canted state, 0.20 meV per spin below this order. That gain is 9.2% of the cooled state's energy. In that state the Fe–Fe pairs at 4.24 Å that are opposed in this order have a mean cosine of −0.71, and the Fe–Fe pairs at 5.89 Å that are parallel in this order have a mean cosine of 0.00.", "In a classical Monte Carlo (UppASD) the cooled state orders at 6.9 K, against 17 K in mean field. Since that state isn't the collinear order that was calculated, neither of its temperatures is given as a value."]}, "run_times": {"this_property": ["r²SCAN+U single point, 19 runs (28 atoms, spin-polarised): from 9 s (24 k-points) to 18 s (20 k-points) on 16 vCPUs (AMD EPYC), summing to 3.7 min.", "r²SCAN+U single point, 2 runs (14 atoms, 40 k-points, spin-polarised): 21 to 25 s each on 4 vCPUs (AMD EPYC).", "UppASD, classical Heisenberg Monte Carlo temperature scan with the model's ground state (4 spins and 40 couplings per cell, supercells of some thousands of spins): 38 s on 16 vCPUs (AMD EPYC).", "Together these used 72 vCPU-minutes."]}}